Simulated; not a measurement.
{"subject": "A step of wet etching: the Y–O bond of Y(OH)F(H₂O)–OY(OH)₂(H₂O), attacked in water by HF with H₃O⁺, with 3 further water molecules", "context": "The cluster is a free molecule that stands for one site of Y₂O₃, with no lattice to hold it. A metal starts with at most four neighbours here, fewer than it has in many solids, and so may react far more easily than its film. Its levels include its uptake of water, which is taken to be fast, so they aren't like for like with a nonmetal's. It can take up only the case's own few waters, which it shares with any second metal, so it may still have too few. The etchant is met in acidified HF. Clusters and etchants are crossed systematically, so this needn't be a workable etch, and one step's rate isn't a film's etch rate.", "cluster_smiles": "[OH][Y]([OH])(<-[OH2])[O:2][Y:1]([OH])(<-[OH2])[F]", "etchant_smiles": "[FH:3].[OH3+]", "numbered_atoms": "1 is the centre, 2 leaves it, and 3 or an atom like it attacks. Protons on N, O, S and halogens are free to move, so the names are of the starting forms.", "total_charge": 1, "method": {"search": "A learned potential (OrbMol-v2), with a correction for the solvent that we fitted to DFT, searched at random for the complexes, intermediates and saddles, with protons passing directly or by way of the other molecules. It kept only paths on which the named etchant breaks the named bond, though a water may bind the centre too, and which leave the cluster's other bonds whole. So an attack by another of the molecules, on another bond or on a capping group may be faster. It also left out structures with a further bridge to a metal, which can be much lower. Most of that search ran on a quicker network that we taught to copy the potential, which then refined the lowest. A second search tried more of the waters on each metal, and other ways of sharing them and their protons, at the minima and saddles of the likelier paths, and a third did so again at those that then seemed to decide the barrier. DFT converged those that seemed clearly lower, and ωB97M-V chose among them. B3LYP-D4 binds each of a metal's ligands about 10 kJ/mol more weakly than ωB97M-V. That, and its liking for H₃O⁺, were then allowed for in choosing those forms, the paths and the side wells. All structures are closed shells, so no path by way of radicals, or of the solid's own electrons and holes, was searched.", "structures_and_vibrations": "B3LYP-D4 in PySCF, in a C-PCM continuum of water with SMD's radii (but at least 2 Å for metals), then converged the lowest candidates, followed each saddle downhill to both its ends by relaxations in short steps, and gave the vibrations, by differences of its forces. Its basis is def2-SVP on H to F, and def2-TZVP on heavier atoms without the main groups' f functions, with diffuse functions on N, chalcogens and halogens. Every structure, vibration and energy here is from DFT or beyond. ", "energies": "Final energies are single points by PySCF, in the def2-TZVPD basis with density fitting, in SMD's continuum of water at 25 °C, with SMD18's radii for Br and I and at least 2 Å for each metal. Elements past Kr have def2's scalar-relativistic core potentials, and there is no other relativity, no spin–orbit coupling and no counterpoise correction. The second continuum is C-PCM, with 1.2 times the van der Waals radii (1.32 Å for H, and at least 2.4 Å for metals) and no surface tensions. The values in a vacuum are on the same structures. There most ions with two or more negative charges don't bind their last electrons, which only the basis holds in. CCSD(T) is a composite estimate of its basis limit in a vacuum, with ωB97M-V's solvation energy added: Hartree–Fock in quadruple zeta, MP2's correlation extrapolated from triple and quadruple zeta (both by PySCF), and Psi4's DLPNO-CCSD(T) less its local MP2 in triple zeta, with its normal cut-offs, but for a tight one on pairs and looser ones on triples. The bases are jun-cc-pV(n+d)Z for H, B to F and Al to Cl, cc-pwCVnZ for the d block, and aug-cc-pwCVnZ less its highest diffuse shell for the heavier p block, with core potentials from Cu on. The d block's outer cores and the heavier p block's d shells are correlated, and other cores are frozen. On 14 small reactions of ours, the local approximation was 0.014 eV (0.6% of their mean size) from canonical CCSD(T) on average, and at most 0.04 eV (3%), and bound every complex a little too weakly.", "charges_and_bond_orders": "Charges, Wiberg's bond orders (both in intrinsic atomic orbitals) and frontier levels are ωB97M-V's in SMD. Atoms are numbered by their lines in that point's own structure, and angles are in degrees.", "free_energies": "A free energy adds to each method's energy the zero-point and thermal terms of a rigid rotor and harmonic oscillator, with Grimme's free-rotor entropy for soft modes, at 1 mol/L. Each state is the lowest arrangement that was found for it, with no symmetry number or entropy of conformers, so values are for one bond. Changes of conformer and of hydrogen bonds, the moves of protons away from an intermediate's centre or within the reactants' and products' complexes, and a metal's uptake of water are all taken to be fast.", "barriers_and_rates": "The barrier is the largest rise in free energy along the path, from the separate reactants, their complex, or any intermediate that is reached before that rise's top. B3LYP-D4, with estimated thermal terms, judges which minima off the path are so reached. But where such a minimum seemed deep enough to raise the barrier, and its way in lay within about 30 kJ/mol of that top, ωB97M-V at 25 °C settles it for all methods. Every method's barrier is along the path that is lowest by ωB97M-V, which needn't be its own lowest. Rates are Eyring's, with no tunnelling or recrossing. The continuum is that of pure water at 25 °C at every temperature, which is a rough stand-in for a hot or concentrated bath, and its own entropy is counted in the energy. Bringing molecules together costs a gas's entropy here, so a barrier from the separate reactants probably grows too fast with temperature, by roughly 15 kJ/mol in 100 K, and these rates give no reliable activation energy."}, "known_errors": "These calculations missed their check against measurements, in every method. On 31 measured rates of molecules in water, ωB97M-V's barriers are 13 kJ/mol (17%) off on average, which is over a hundredfold in rate. It orders 49 of 53 clearly different pairs of molecules' rates rightly, but its differences are about as far off as the measured ones are large. Against 19 etch rates of Si, Ge and their compounds, each taken as one site's barrier, it's 27 kJ/mol (30%) off, and orders only 16 of 21 clear pairs rightly, so it doesn't predict selectivities. Its 22 activation energies are 30 kJ/mol (51%) too low on average. No molecule tested an oxidation, fluoride's attack on Si, or any bond of Si or Ge but Si–O, and nothing tested HfO₂, ZrO₂, a low-k film or any III–V compound but AlN. For metals, ωB97M-V's barriers are 15 kJ/mol (29%) too low on average for eight exchanges on dissolved Al and Ga. Against nine etch rates of metals' oxides they are 44 (54%) too low, and order only 8 of 14 clear pairs rightly. In our own tests, three new searches in place of the one, with an earlier and less thorough way of following them up, moved 102 barriers by 4 kJ/mol (6%) on average, 13 of them by over 10, and by at most 26. Converging and vibrating the structures again in a triple-zeta basis on every atom moved 21 smaller cases' barriers by 1.2 kJ/mol (1.4%) on average, and by at most 4. The forces leave out the grid's response. Adding it, on a finer grid, moved 34 structures' free energies by 0.3 kJ/mol on average (0.4% of a typical barrier), and by at most 3.", "separate_reactants": {"about": "The zero of every level is the cluster alone at 1 mol/L, and the etchant together with its waters at 1 mol/L, each in the continuum. That leaves out the coming together of HF and H₃O⁺ from a dilute bath, whose free energy is +21 kJ/mol by ωB97M-V at 1 mol/L, from three waters round each. The cluster's form has OH(Y) and OH(Y)(Y) in place of the named form's O(Y)(Y) and OH₂(Y), since none was found that is clearly lower by ωB97M-V. Its metal has taken up no more water there, so the other levels include any that it then binds.", "cluster": {"centre": "Y6", "centre's_charge": 1.62, "centre's_neighbours": [{"atoms": "Y6–O5", "group": "OH(Y), which leaves", "length_ang": 2.242, "bond_order": 0.48, "charge": -0.84, "hydrogen_bonds_accepted": 0}, {"atoms": "Y6–O7", "group": "OH", "length_ang": 2.193, "bond_order": 0.57, "charge": -0.89, "hydrogen_bonds_accepted": 1, "angle_from_the_leaving_atom": 101}, {"atoms": "Y6–O8", "group": "OH", "length_ang": 2.134, "bond_order": 0.74, "charge": -0.95, "hydrogen_bonds_accepted": 0, "angle_from_the_leaving_atom": 110}, {"atoms": "Y6–F9", "group": "F", "length_ang": 2.104, "bond_order": 0.61, "charge": -0.65, "hydrogen_bonds_accepted": 0, "angle_from_the_leaving_atom": 111}], "highest_filled_eV": -10.507, "lowest_empty_eV": 0.458}, "etchant_with_its_waters": {"molecules": "HF + H₃O⁺ + 3 H₂O", "highest_filled_eV": -12.274, "imaginary_modes_counted_as_real_per_cm": ["30i"]}}, "mechanism": "binding first: the metal takes a new group, beside its waters or in place of one, and the bond breaks afterwards", "lowest_path_found": [{"point": "the reactants' complex", "molecules": "Y₂H₁₇O₁₀F²⁺ + F⁻", "free_energy_at_25_C_kJ_per_mol": {"ωB97M-V": -205.7, "PBE0-D3(BJ)": -174.1, "r²SCAN-D4": -190.0, "LC-ωPBE-D3(BJ)": -194.9, "ωB97M-V in C-PCM": -252.0}, "energy_without_thermal_terms_by_ωB97M-V_kJ_per_mol": -287.1, "centre": "Y6", "centre's_charge": 1.54, "centre's_neighbours": [{"atoms": "Y6–O5", "group": "OH(Y), which leaves", "length_ang": 2.238, "bond_order": 0.49, "charge": -0.82, "hydrogen_bonds_accepted": 0}, {"atoms": "Y6–O1", "group": "OH₂", "length_ang": 2.374, "bond_order": 0.34, "charge": -0.73, "hydrogen_bonds_accepted": 0, "angle_from_the_leaving_atom": 84}, {"atoms": "Y6–O7", "group": "OH₂", "length_ang": 2.397, "bond_order": 0.3, "charge": -0.78, "hydrogen_bonds_accepted": 0, "angle_from_the_leaving_atom": 89}, {"atoms": "Y6–O8", "group": "OH₂", "length_ang": 2.332, "bond_order": 0.38, "charge": -0.73, "hydrogen_bonds_accepted": 0, "angle_from_the_leaving_atom": 83}, {"atoms": "Y6–F9", "group": "F", "length_ang": 2.105, "bond_order": 0.63, "charge": -0.63, "hydrogen_bonds_accepted": 0, "angle_from_the_leaving_atom": 106}, {"atoms": "Y6–O11", "group": "OH₂", "length_ang": 2.404, "bond_order": 0.31, "charge": -0.69, "hydrogen_bonds_accepted": 0, "angle_from_the_leaving_atom": 165}]}, {"point": "saddle 1", "what": "Between the two ends of its descents, Y6–F10 forms.", "unstable_mode_per_cm": "99i", "that_mode_mostly_changes": ["Y6–F10"], "free_energy_at_25_C_kJ_per_mol": {"ωB97M-V": -176.8, "PBE0-D3(BJ)": -151.9, "r²SCAN-D4": -164.9, "LC-ωPBE-D3(BJ)": -166.8, "ωB97M-V in C-PCM": -228.4}, "energy_without_thermal_terms_by_ωB97M-V_kJ_per_mol": -264.6, "centre": "Y6", "centre's_charge": 1.56, "centre's_neighbours": [{"atoms": "Y6–O5", "group": "OH(Y), which leaves", "length_ang": 2.227, "bond_order": 0.5, "charge": -0.82, "hydrogen_bonds_accepted": 0}, {"atoms": "Y6–O7", "group": "OH₂", "length_ang": 2.38, "bond_order": 0.31, "charge": -0.74, "hydrogen_bonds_accepted": 0, "angle_from_the_leaving_atom": 137}, {"atoms": "Y6–O8", "group": "OH", "length_ang": 2.194, "bond_order": 0.59, "charge": -0.88, "hydrogen_bonds_accepted": 1, "angle_from_the_leaving_atom": 90}, {"atoms": "Y6–F9", "group": "F", "length_ang": 2.086, "bond_order": 0.66, "charge": -0.62, "hydrogen_bonds_accepted": 0, "angle_from_the_leaving_atom": 109}, {"atoms": "Y6–F10", "group": "F", "length_ang": 3.095, "bond_order": 0.08, "charge": -0.65, "hydrogen_bonds_accepted": 3, "angle_from_the_leaving_atom": 85}, {"atoms": "Y6–O13", "group": "OH₂", "length_ang": 2.407, "bond_order": 0.3, "charge": -0.72, "hydrogen_bonds_accepted": 0, "angle_from_the_leaving_atom": 82}]}, {"point": "intermediate 1", "what": "an intermediate with the bond whole, and a new group other than water on the metal", "molecules": "Y₂H₁₅O₉F₂⁺ + H₂O", "free_energy_at_25_C_kJ_per_mol": {"ωB97M-V": -234.2, "PBE0-D3(BJ)": -201.5, "r²SCAN-D4": -216.4, "LC-ωPBE-D3(BJ)": -221.9, "ωB97M-V in C-PCM": -295.2}, "energy_without_thermal_terms_by_ωB97M-V_kJ_per_mol": -306.3, "centre": "Y6", "centre's_charge": 1.5, "centre's_neighbours": [{"atoms": "Y6–O5", "group": "OH(Y), which leaves", "length_ang": 2.259, "bond_order": 0.47, "charge": -0.81, "hydrogen_bonds_accepted": 0}, {"atoms": "Y6–O7", "group": "OH₂", "length_ang": 2.384, "bond_order": 0.32, "charge": -0.75, "hydrogen_bonds_accepted": 0, "angle_from_the_leaving_atom": 83}, {"atoms": "Y6–O8", "group": "OH₂", "length_ang": 2.375, "bond_order": 0.32, "charge": -0.76, "hydrogen_bonds_accepted": 0, "angle_from_the_leaving_atom": 95}, {"atoms": "Y6–F9", "group": "F", "length_ang": 2.154, "bond_order": 0.52, "charge": -0.62, "hydrogen_bonds_accepted": 1, "angle_from_the_leaving_atom": 87}, {"atoms": "Y6–F10", "group": "F", "length_ang": 2.114, "bond_order": 0.61, "charge": -0.65, "hydrogen_bonds_accepted": 0, "angle_from_the_leaving_atom": 103}, {"atoms": "Y6–O13", "group": "OH₂", "length_ang": 2.424, "bond_order": 0.3, "charge": -0.7, "hydrogen_bonds_accepted": 0, "angle_from_the_leaving_atom": 172}]}, {"point": "saddle 2", "what": "Between the two ends of its descents, Y6–O5 breaks.", "unstable_mode_per_cm": "121i", "that_mode_mostly_changes": ["O5–Y6"], "free_energy_at_25_C_kJ_per_mol": {"ωB97M-V": -187.9, "PBE0-D3(BJ)": -166.3, "r²SCAN-D4": -178.8, "LC-ωPBE-D3(BJ)": -180.7, "ωB97M-V in C-PCM": -233.1}, "energy_without_thermal_terms_by_ωB97M-V_kJ_per_mol": -260.8, "centre": "Y6", "centre's_charge": 1.56, "centre's_neighbours": [{"atoms": "Y6–O5", "group": "OH(Y), which leaves", "length_ang": 3.196, "bond_order": 0.08, "charge": -0.84, "hydrogen_bonds_accepted": 1}, {"atoms": "Y6–O7", "group": "OH₂", "length_ang": 2.364, "bond_order": 0.33, "charge": -0.75, "hydrogen_bonds_accepted": 0, "angle_from_the_leaving_atom": 80}, {"atoms": "Y6–O8", "group": "OH", "length_ang": 2.209, "bond_order": 0.55, "charge": -0.89, "hydrogen_bonds_accepted": 1, "angle_from_the_leaving_atom": 99}, {"atoms": "Y6–F9", "group": "F", "length_ang": 2.141, "bond_order": 0.54, "charge": -0.61, "hydrogen_bonds_accepted": 1, "angle_from_the_leaving_atom": 72}, {"atoms": "Y6–F10", "group": "F", "length_ang": 2.087, "bond_order": 0.66, "charge": -0.62, "hydrogen_bonds_accepted": 0, "angle_from_the_leaving_atom": 154}, {"atoms": "Y6–O13", "group": "OH₂", "length_ang": 2.396, "bond_order": 0.3, "charge": -0.76, "hydrogen_bonds_accepted": 0, "angle_from_the_leaving_atom": 51}], "other_imaginary_modes_counted_as_real_per_cm": ["5i"]}, {"point": "the products' complex", "molecules": "YH₉O₆ + YH₈O₄F₂⁺", "free_energy_at_25_C_kJ_per_mol": {"ωB97M-V": -203.7, "PBE0-D3(BJ)": -171.2, "r²SCAN-D4": -187.3, "LC-ωPBE-D3(BJ)": -192.6, "ωB97M-V in C-PCM": -270.2}, "energy_without_thermal_terms_by_ωB97M-V_kJ_per_mol": -257.7, "centre": "Y6", "centre's_charge": 1.53, "centre's_neighbours": [{"atoms": "Y6–O5", "group": "OH(Y), which leaves", "length_ang": 4.161, "bond_order": 0, "charge": -0.86, "hydrogen_bonds_accepted": 1}, {"atoms": "Y6–O3", "group": "OH₂", "length_ang": 2.311, "bond_order": 0.4, "charge": -0.74, "hydrogen_bonds_accepted": 0}, {"atoms": "Y6–O7", "group": "OH₂", "length_ang": 2.329, "bond_order": 0.37, "charge": -0.76, "hydrogen_bonds_accepted": 0}, {"atoms": "Y6–F9", "group": "F", "length_ang": 2.141, "bond_order": 0.53, "charge": -0.6, "hydrogen_bonds_accepted": 1}, {"atoms": "Y6–F10", "group": "F", "length_ang": 2.105, "bond_order": 0.62, "charge": -0.64, "hydrogen_bonds_accepted": 0}, {"atoms": "Y6–O12", "group": "OH₂", "length_ang": 2.404, "bond_order": 0.31, "charge": -0.7, "hydrogen_bonds_accepted": 0}, {"atoms": "Y6–O14", "group": "OH₂", "length_ang": 2.42, "bond_order": 0.29, "charge": -0.7, "hydrogen_bonds_accepted": 0}], "imaginary_modes_counted_as_real_per_cm": ["22i"]}], "barrier": {"at_25_C_kJ_per_mol": {"ωB97M-V": 46.3, "PBE0-D3(BJ)": 35.2, "r²SCAN-D4": 37.7, "LC-ωPBE-D3(BJ)": 41.2, "ωB97M-V in C-PCM": 62.0}, "range_over_the_methods_kJ_per_mol": 26.8, "that_range_as_percent_of_ωB97M-V's_barrier": 58, "by_ωB97M-V_it_runs": "from intermediate 1 to saddle 2", "its_parts_by_ωB97M-V_kJ_per_mol": {"energy_in_a_vacuum": 109.9, "the_continuum": -64.5, "zero_point_energy": -1.1, "thermal_enthalpy": -4.1, "minus_T_times_entropy": 6.1}, "the_same_rise_by_the_structures'_B3LYP-D4_kJ_per_mol": 38.6}, "rates": [{"celsius": 25, "barrier_by_ωB97M-V_kJ_per_mol": 46.3, "log10_of_the_rate_per_second_with_1_mol_per_L_of_etchant_with_its_parts_together": {"ωB97M-V": 4.7, "PBE0-D3(BJ)": 6.6, "r²SCAN-D4": 6.2, "LC-ωPBE-D3(BJ)": 5.6, "ωB97M-V in C-PCM": 1.9}}, {"celsius": 80, "barrier_by_ωB97M-V_kJ_per_mol": 47.4, "log10_of_the_rate_per_second_with_1_mol_per_L_of_etchant_with_its_parts_together": {"ωB97M-V": 5.8, "PBE0-D3(BJ)": 7.5, "r²SCAN-D4": 7.1, "LC-ωPBE-D3(BJ)": 6.6, "ωB97M-V in C-PCM": 3.5}}], "another_path": {"mechanism": "binding first: the metal takes a new group, beside its waters or in place of one, and the bond breaks afterwards", "points": ["the reactants' complex", "saddle 1", "intermediate 1", {"point": "saddle 3", "what": "Between the two ends of its descents, H26 moves from O12 to O5 and H31 moves from O14 to O12.", "unstable_mode_per_cm": "891i", "that_mode_mostly_changes": ["O12–H31", "O14–H31"], "free_energy_at_25_C_kJ_per_mol": {"ωB97M-V": -180.9, "PBE0-D3(BJ)": -156.7, "r²SCAN-D4": -174.4, "LC-ωPBE-D3(BJ)": -172.9, "ωB97M-V in C-PCM": -226.7}, "energy_without_thermal_terms_by_ωB97M-V_kJ_per_mol": -251.3, "note": "By ωB97M-V, with the thermal terms, it lies under a neighbouring minimum, and so is no barrier from that side.", "centre": "Y6", "centre's_charge": 1.51, "centre's_neighbours": [{"atoms": "Y6–O5", "group": "OH₂(Y), which leaves", "length_ang": 2.505, "bond_order": 0.22, "charge": -0.68, "hydrogen_bonds_accepted": 0}, {"atoms": "Y6–O7", "group": "OH₂", "length_ang": 2.426, "bond_order": 0.28, "charge": -0.71, "hydrogen_bonds_accepted": 0, "angle_from_the_leaving_atom": 79}, {"atoms": "Y6–O8", "group": "OH", "length_ang": 2.198, "bond_order": 0.58, "charge": -0.88, "hydrogen_bonds_accepted": 1, "angle_from_the_leaving_atom": 81}, {"atoms": "Y6–F9", "group": "F", "length_ang": 2.099, "bond_order": 0.64, "charge": -0.63, "hydrogen_bonds_accepted": 0, "angle_from_the_leaving_atom": 170}, {"atoms": "Y6–F10", "group": "F", "length_ang": 2.154, "bond_order": 0.51, "charge": -0.61, "hydrogen_bonds_accepted": 1, "angle_from_the_leaving_atom": 91}, {"atoms": "Y6–O13", "group": "OH₂", "length_ang": 2.422, "bond_order": 0.3, "charge": -0.74, "hydrogen_bonds_accepted": 0, "angle_from_the_leaving_atom": 78}], "other_changing_bonds": [{"atoms": "O5–H26", "length_ang": 1.032, "bond_order": 0.63}, {"atoms": "O12–H26", "length_ang": 1.534, "bond_order": 0.19}, {"atoms": "O12–H31", "length_ang": 1.229, "bond_order": 0.41}, {"atoms": "O14–H31", "length_ang": 1.198, "bond_order": 0.43}], "other_imaginary_modes_counted_as_real_per_cm": ["17i"]}, {"point": "intermediate 2", "what": "an intermediate with the bond whole, and a new group other than water on the metal", "molecules": "Y₂H₁₅O₉F₂⁺ + H₂O", "free_energy_at_25_C_kJ_per_mol": {"ωB97M-V": -178.3, "PBE0-D3(BJ)": -151.2, "r²SCAN-D4": -165.4, "LC-ωPBE-D3(BJ)": -168.2, "ωB97M-V in C-PCM": -214.6}, "energy_without_thermal_terms_by_ωB97M-V_kJ_per_mol": -268.6, "centre": "Y6", "centre's_charge": 1.5, "centre's_neighbours": [{"atoms": "Y6–O5", "group": "OH₂(Y), which leaves", "length_ang": 2.57, "bond_order": 0.19, "charge": -0.65, "hydrogen_bonds_accepted": 0}, {"atoms": "Y6–O7", "group": "OH₂", "length_ang": 2.409, "bond_order": 0.3, "charge": -0.73, "hydrogen_bonds_accepted": 0, "angle_from_the_leaving_atom": 76}, {"atoms": "Y6–O8", "group": "OH", "length_ang": 2.217, "bond_order": 0.54, "charge": -0.88, "hydrogen_bonds_accepted": 1, "angle_from_the_leaving_atom": 81}, {"atoms": "Y6–F9", "group": "F", "length_ang": 2.107, "bond_order": 0.62, "charge": -0.64, "hydrogen_bonds_accepted": 0, "angle_from_the_leaving_atom": 175}, {"atoms": "Y6–F10", "group": "F", "length_ang": 2.119, "bond_order": 0.6, "charge": -0.65, "hydrogen_bonds_accepted": 0, "angle_from_the_leaving_atom": 86}, {"atoms": "Y6–O13", "group": "OH₂", "length_ang": 2.39, "bond_order": 0.3, "charge": -0.75, "hydrogen_bonds_accepted": 0, "angle_from_the_leaving_atom": 85}], "imaginary_modes_counted_as_real_per_cm": ["40i"]}, {"point": "saddle 4", "what": "Between the two ends of its descents, Y6–O5 breaks.", "unstable_mode_per_cm": "95i", "that_mode_mostly_changes": ["O5–Y6"], "free_energy_at_25_C_kJ_per_mol": {"ωB97M-V": -186.0, "PBE0-D3(BJ)": -148.8, "r²SCAN-D4": -170.6, "LC-ωPBE-D3(BJ)": -170.2, "ωB97M-V in C-PCM": -233.3}, "energy_without_thermal_terms_by_ωB97M-V_kJ_per_mol": -265.9, "note": "By ωB97M-V, with the thermal terms, it lies under a neighbouring minimum, and so is no barrier from that side.", "centre": "Y6", "centre's_charge": 1.49, "centre's_neighbours": [{"atoms": "Y6–O5", "group": "OH₂(Y), which leaves", "length_ang": 2.772, "bond_order": 0.13, "charge": -0.67, "hydrogen_bonds_accepted": 0}, {"atoms": "Y6–O7", "group": "OH₂", "length_ang": 2.465, "bond_order": 0.27, "charge": -0.71, "hydrogen_bonds_accepted": 0, "angle_from_the_leaving_atom": 76}, {"atoms": "Y6–O8", "group": "OH", "length_ang": 2.214, "bond_order": 0.56, "charge": -0.89, "hydrogen_bonds_accepted": 1, "angle_from_the_leaving_atom": 101}, {"atoms": "Y6–F9", "group": "F", "length_ang": 2.102, "bond_order": 0.64, "charge": -0.63, "hydrogen_bonds_accepted": 0, "angle_from_the_leaving_atom": 162}, {"atoms": "Y6–F10", "group": "F", "length_ang": 2.171, "bond_order": 0.48, "charge": -0.63, "hydrogen_bonds_accepted": 1, "angle_from_the_leaving_atom": 75}, {"atoms": "Y6–O13", "group": "OH", "length_ang": 2.245, "bond_order": 0.49, "charge": -0.91, "hydrogen_bonds_accepted": 1, "angle_from_the_leaving_atom": 61}]}, "the products' complex"], "barrier_at_25_C_kJ_per_mol": {"ωB97M-V": 55.8, "PBE0-D3(BJ)": 52.6, "r²SCAN-D4": 51.1, "LC-ωPBE-D3(BJ)": 53.7, "ωB97M-V in C-PCM": 80.6}}, "net_reaction": {"about": "That bond's reaction with the neutral reagent, between separate molecules in the continuum with no explicit water, each at 1 mol/L but for water, which is pure. The form of [OH][Y]([OH])(<-[OH2])[O][Y]([OH])(<-[OH2])[F] that is used has OH(Y) and OH(Y)(Y) in place of the named form's O(Y)(Y) and OH₂(Y), since none was found that is clearly lower by ωB97M-V. Against eight measured equilibria, ωB97M-V's net reactions are 28 kJ/mol (109%) too favourable for the four in which HF replaces a borate's OH, and 6 (47%) off on average for the rest. Against the NBS tables (Wagman et al., J. Phys. Chem. Ref. Data 11, Suppl. 2, 1982), ωB97M-V in SMD hydrates a lone HF 14 kJ/mol (43%) too weakly, and a water 4 kJ/mol (16%) too strongly, which by itself makes the side with HF too high.", "smiles": "F + [OH][Y]([OH])(<-[OH2])[O][Y]([OH])(<-[OH2])[F] >> [OH][Y](<-[OH2])([F])[F] + [OH][Y]([OH])([OH])<-[OH2]", "free_energy_at_25_C_kJ_per_mol": {"ωB97M-V": -32.6, "PBE0-D3(BJ)": -25.9, "r²SCAN-D4": -29.9, "LC-ωPBE-D3(BJ)": -32.0, "CCSD(T)": -30.9, "ωB97M-V in C-PCM": -18.8}, "energy_without_thermal_terms_by_ωB97M-V_kJ_per_mol": -14.5}, "starts_in_the_search": 10518, "series": ["M(OH)F(H₂O)–OM(OH)₂(H₂O), in which what changes is the element M", "Y(OH)F(H₂O)–OY(OH)₂(H₂O) with each etchant"], "structures_ang": {"the separate cluster": ["O 0.998 -3.219 0.296", "Y 0.105 -1.608 -0.771", "O -1.056 -2.201 -2.450", "O 1.674 0.009 -1.302", "O -1.166 -0.348 0.561", "Y -0.791 1.825 0.968", "O 1.219 2.051 0.122", "O -0.811 2.196 3.070", "F -2.149 3.045 -0.077", "H 1.009 -4.166 0.102", "H -1.150 -3.060 -2.882", "H 1.545 0.882 -0.743", "H 1.807 0.273 -2.225", "H 1.986 2.335 0.639", "H -1.369 2.773 3.607", "H -1.850 -0.788 1.087"], "the reactants' complex": ["O 0.623 1.794 2.742", "Y -1.210 -0.409 -1.162", "O -0.481 -2.505 -1.103", "O 0.699 0.155 -2.100", "O -0.856 -0.340 1.070", "Y 1.236 -0.324 1.864", "O 1.884 1.089 0.039", "O 1.449 -2.231 0.538", "F 1.151 -1.187 3.782", "F 0.252 3.098 0.603", "O 3.629 -0.319 2.097", "O -3.534 -0.857 -0.651", "O -2.313 -0.300 -3.294", "O -1.522 1.949 -0.820", "H 1.225 2.255 3.346", "H 0.689 -2.405 -0.149", "H 1.222 -0.504 -2.577", "H 2.288 -2.442 0.102", "H 1.517 0.713 -0.828", "H -3.138 -0.778 -3.476", "H 4.211 -0.132 1.343", "H 0.444 2.419 1.966", "H -1.465 0.228 1.565", "H 4.095 -0.972 2.642", "H -1.069 -3.208 -0.792", "H -4.258 -0.524 -1.205", "H -3.846 -0.790 0.265", "H 1.383 1.936 0.160", "H -1.791 -0.347 -4.110", "H -0.836 2.436 -0.259", "H -1.676 2.503 -1.600"], "saddle 1": ["O -1.388 -0.864 -3.568", "Y -1.259 -0.948 -1.165", "O 0.158 -2.791 -0.864", "O 0.849 0.006 -1.778", "O -1.038 -0.580 1.041", "Y 0.836 -0.489 2.241", "O 2.862 0.760 2.214", "O 1.733 -2.049 0.986", "F 0.540 -1.454 4.066", "F 1.796 1.481 0.056", "O -3.081 -1.994 -1.214", "O -0.390 2.755 0.463", "O -0.102 1.626 2.904", "O -1.990 1.313 -1.149", "H -0.871 -0.249 -4.112", "H 0.843 -2.559 -0.119", "H 1.280 0.574 -1.068", "H 1.535 -0.600 -2.096", "H 3.695 0.268 2.152", "H -0.291 2.184 2.105", "H -3.836 -2.531 -1.473", "H -2.211 -1.031 -4.053", "H -1.812 -0.189 1.473", "H 2.669 -2.124 0.757", "H -0.248 -3.637 -0.621", "H 0.507 2.358 0.249", "H -0.312 3.710 0.318", "H 2.698 1.173 1.316", "H 0.395 2.190 3.517", "H -1.440 1.924 -0.584", "H -2.125 1.767 -1.995"], "intermediate 1": ["O 0.802 3.001 -2.447", "Y 0.748 1.182 -0.871", "O -0.371 2.726 0.613", "O 2.750 2.380 -0.194", "O 0.761 -0.065 0.996", "Y -0.292 -2.059 1.116", "O 1.199 -2.611 -0.660", "O -1.747 -1.635 -0.713", "F -1.718 -1.112 2.424", "F 0.885 -3.125 2.512", "O 1.835 -0.441 -1.881", "O -1.818 1.526 2.527", "O -1.523 -4.138 0.926", "O -1.210 0.645 -1.725", "H 1.610 3.498 -2.653", "H -0.918 2.297 1.330", "H 3.540 1.851 0.003", "H 2.683 3.025 0.529", "H 2.008 -3.090 -0.426", "H -2.422 -4.151 0.560", "H 1.877 -0.549 -2.841", "H 0.273 2.995 -3.260", "H 0.660 0.455 1.807", "H -1.579 -0.720 -1.162", "H -0.926 3.419 0.225", "H -1.522 1.777 3.415", "H -1.774 0.535 2.507", "H 1.494 -1.779 -1.190", "H -1.521 -4.784 1.650", "H -1.975 1.236 -1.695", "H -1.808 -2.289 -1.425"], "saddle 2": ["O 0.621 2.741 -2.325", "Y 0.694 0.999 -0.656", "O -0.412 2.610 0.754", "O 2.760 2.165 -0.323", "O 0.958 -0.081 1.228", "Y -0.988 -2.581 0.804", "O 0.508 -2.903 -0.997", "O -2.319 -1.741 -0.747", "F -1.858 -1.302 2.284", "F -1.681 -4.511 1.189", "O 1.354 -0.670 -1.898", "O -2.105 1.320 2.369", "O 1.076 -2.487 2.015", "O -1.504 0.582 -1.293", "H 0.035 2.653 -3.094", "H -1.054 2.169 1.381", "H 3.292 2.462 -1.078", "H 3.391 1.810 0.324", "H 0.874 -2.024 -1.398", "H 1.825 -2.997 1.671", "H 1.398 -0.664 -2.864", "H 1.418 3.190 -2.647", "H 0.642 0.381 2.018", "H -2.457 -2.231 -1.570", "H -0.899 3.336 0.334", "H -2.038 1.571 3.303", "H -1.998 0.334 2.353", "H 1.282 -3.456 -0.811", "H 1.233 -1.508 1.751", "H -2.174 1.210 -0.984", "H -1.874 -0.375 -1.092"], "the products' complex": ["O 0.487 -0.930 2.188", "Y 1.561 0.989 1.322", "O -2.448 0.698 0.239", "O 1.750 -0.011 -0.669", "O -0.388 1.951 0.904", "Y -2.252 -1.276 -0.945", "O -0.312 -0.519 -1.987", "O 2.065 1.789 3.263", "F -1.124 -2.186 0.631", "F -4.215 -1.938 -0.574", "O 2.795 2.826 0.355", "O -1.935 -3.223 -2.319", "O 3.722 -0.151 1.599", "O -3.152 -0.170 -2.900", "H -0.153 -1.436 1.610", "H -1.595 1.248 0.535", "H 0.577 -0.303 -1.456", "H 2.503 -0.528 -0.985", "H 2.668 3.036 -0.584", "H 3.917 -0.956 1.093", "H 2.809 3.679 0.816", "H 0.089 -0.886 3.070", "H 4.061 -0.315 2.493", "H 2.798 1.842 3.887", "H -3.087 0.750 0.965", "H -2.404 -4.047 -2.111", "H -0.587 2.872 1.120", "H -0.323 0.039 -2.778", "H -1.033 -3.486 -2.564", "H -4.099 0.039 -2.940", "H -2.695 0.600 -3.275"], "saddle 3": ["O 1.054 -0.545 -2.340", "Y 1.640 0.841 -0.544", "O 2.845 2.572 -1.611", "O -0.152 2.156 -1.437", "O 0.169 -0.756 0.571", "Y -2.237 -0.894 -0.115", "O -1.850 -3.157 0.670", "O -1.306 -1.404 -2.040", "F -4.267 -1.301 -0.461", "F -2.309 1.243 -0.374", "O 3.461 -0.117 -0.163", "O -0.001 0.370 2.840", "O -2.415 -0.529 2.272", "O 1.239 1.899 1.440", "H 1.640 -1.291 -2.535", "H 2.453 3.279 -2.148", "H -1.032 1.860 -1.066", "H -0.258 2.183 -2.400", "H -2.021 -3.892 0.060", "H -1.564 -0.135 2.632", "H 4.361 -0.456 -0.152", "H 0.088 -0.928 -2.276", "H 0.548 -1.651 0.547", "H -1.791 -1.588 -2.856", "H 3.779 2.511 -1.868", "H 0.152 -0.463 1.561", "H 0.519 0.026 3.581", "H -2.235 -3.425 1.519", "H -3.136 0.044 2.576", "H 1.969 2.345 1.893", "H 0.656 1.205 2.224"], "intermediate 2": ["O 2.245 -0.312 1.833", "Y 1.692 0.686 -0.284", "O 2.963 -1.199 -1.108", "O 0.635 0.870 -2.325", "O -0.023 -1.164 -0.115", "Y -2.496 -0.817 -0.721", "O -2.516 -0.997 1.681", "O -1.570 -0.276 -2.661", "F -4.534 -0.409 -1.063", "F -2.597 -2.927 -0.900", "O 0.212 1.825 0.922", "O -0.306 0.070 2.804", "O -2.128 1.458 -0.090", "O 3.252 2.042 -0.553", "H 1.422 -0.355 2.378", "H 3.652 -1.032 -1.772", "H 0.650 1.700 -2.824", "H -0.287 0.399 -2.510", "H -2.680 -1.876 2.057", "H -2.287 2.115 -0.784", "H 0.386 2.732 1.207", "H 2.629 -1.203 1.843", "H 0.266 -1.922 -0.653", "H -1.554 -0.890 -3.409", "H 2.514 -2.010 -1.397", "H 0.004 -1.483 0.804", "H -0.168 0.846 2.174", "H -1.728 -0.630 2.168", "H -1.211 1.672 0.301", "H 3.994 2.636 -0.690", "H -0.429 0.452 3.687"], "saddle 4": ["O 3.161 0.412 -0.866", "Y 1.303 -0.566 -0.473", "O 1.154 -0.501 1.905", "O -0.339 -2.266 -0.122", "O 0.424 1.583 0.235", "Y -2.209 1.126 0.972", "O -1.743 3.418 1.751", "O -2.478 -0.983 0.355", "F -4.208 1.453 1.530", "F -1.037 0.594 2.719", "O -0.222 0.151 -2.150", "O 1.682 -1.953 -2.433", "O -1.770 1.914 -1.084", "O 2.683 -2.433 0.249", "H 3.523 -2.199 0.676", "H 0.321 -0.098 2.285", "H -0.491 -2.867 -0.866", "H -1.247 -1.801 0.069", "H -2.016 3.665 2.649", "H -0.701 -0.551 -2.616", "H -0.917 0.835 -1.847", "H 4.014 0.097 -1.188", "H 0.944 2.179 0.795", "H -3.148 -1.534 0.784", "H 1.296 -1.339 2.372", "H -0.079 2.129 -0.416", "H 1.723 -1.505 -3.293", "H -2.040 4.147 1.183", "H -2.324 2.495 -1.621", "H 2.267 -3.085 0.836", "H 2.472 -2.515 -2.393"]}, "run_times": ["search by a learned potential (OrbMol-v2) plus a model of solvation (31 atoms): 1,084 s on 32 vCPUs (AMD EPYC).", "convergence of saddles, with the descents to their ends, by B3LYP-D4 in C-PCM water, in PySCF, 9 runs (31 atoms): 810 to 1,751 s each on 16 vCPUs (AMD EPYC, Intel Xeon).", "relaxation of the lowest candidates by B3LYP-D4 in C-PCM water, in PySCF, 7 runs (31 atoms): 237 to 1,407 s each on 16 vCPUs (AMD EPYC, Intel Xeon).", "search by a learned potential (OrbMol-v2) plus a model of solvation, 7 runs (15 to 31 atoms): 84 to 1,821 s each on 16 vCPUs (AMD EPYC, Intel Xeon).", "vibrations by B3LYP-D4 in C-PCM water, in PySCF, 10 runs (31 atoms): 1,075 to 1,432 s each on 32 vCPUs (AMD EPYC, Intel Xeon).", "def2-TZVPD single points in PySCF, in four functionals in SMD water, and in ωB97M-V also in C-PCM and a vacuum, 14 runs (31 atoms): 765 to 1,518 s each on 8 vCPUs (AMD EPYC, Intel Xeon).", "relaxation of the lowest candidates by B3LYP-D4 in C-PCM water, in PySCF, 2 runs (16 atoms): 291 to 478 s each on 8 vCPUs (AMD EPYC).", "vibrations by B3LYP-D4 in C-PCM water, in PySCF, 2 runs (16 atoms): 281 to 327 s each on 16 vCPUs (AMD EPYC, Intel Xeon).", "def2-TZVPD single points in PySCF, in four functionals in SMD water, and in ωB97M-V also in C-PCM and a vacuum, 6 runs (2 to 16 atoms): 11 to 558 s each on 4 vCPUs (AMD EPYC, Intel Xeon).", "relaxation of the lowest candidates by B3LYP-D4 in C-PCM water, in PySCF, 8 runs (2 to 15 atoms): 12 to 191 s each on 4 vCPUs (AMD EPYC, Intel Xeon).", "vibrations by B3LYP-D4 in C-PCM water, in PySCF, 4 runs (2 to 15 atoms): 7 to 311 s each on 4 vCPUs (AMD EPYC).", "search by a learned potential (OrbMol-v2) plus a model of solvation, 3 runs (2 to 10 atoms): 11 to 288 s each on 4 vCPUs (AMD EPYC)."]}